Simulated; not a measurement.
{"formula": "Bi2S3", "space_group": "Pnma", "property": "relaxed structure and ground state", "method": {"name": "OFR2", "program": "VASP 6.6.1", "in_general": "The crystal is relaxed with density functional theory in VASP, a plane-wave PAW code, using OFR2, a meta-GGA functional that takes the density's Laplacian in place of the orbitals' kinetic energy, with spin. DFT starts from a learned potential's guess (PET-MAD or PET-OMat) where that lies near the starting structure, and from the starting structure too where the guess goes far. A few collinear magnetic orders are tried wherever a moment survives, and the relaxation keeps the starting symmetry unless such an order lowers it. All this is at 0 K, for perfectly ordered crystals, without zero-point energy, spin–orbit coupling, a Hubbard U or long-range dispersion forces. VASP gives the energies, forces and stresses, and our own optimiser moves the atoms and the cell, with the stress corrected for the finite cutoff. In our tests 14 of 17 magnets with up to four atoms gave a result, for 4 to 38 core-hours each, and most larger ones hadn't after three hours on 16 CPUs. Its stress missed its energy's slope by enough to move the volumes of elemental H, Mn and Fe by 4 to 5%, and its forces on Zr were noisy by up to 0.08 eV/Å. Two elements that it doesn't take here converged in it to energies that seem too low by over 0.1 eV per atom, and a compound could do the same.", "caveats": ["Spin–orbit coupling, which is left out, may narrow or close this gap. In our tests on 266 insulators with bismuth, pooled over methods from PBE and r²SCAN to hybrids and G₀W₀, it took 0.45 eV off the gap in the median, and up to 1.7.", "In our tests this functional took one or more elements, which it isn't run on, to energies that seem too low by over 0.1 eV per atom. A compound could do the same."]}, "structure": {"cell": {"a": 11.336, "b": 3.974, "c": 11.023}, "sites": [["Bi", "4c", 0.0124, 0.25, 0.1741], ["Bi", "4c", 0.339, 0.25, 0.9673], ["S", "4c", 0.0493, 0.25, 0.6293], ["S", "4c", 0.2147, 0.25, 0.3064], ["S", "4c", 0.3777, 0.25, 0.5564]], "relaxed_in": "OFR2", "starting_structure": "a measured one from the Crystallography Open Database", "before_relaxation": {"space_group": "Pnma", "cell": {"a": 11.354, "b": 3.991, "c": 11.188}, "sites": [["Bi", "4c", 0.0167, 0.25, 0.1744], ["Bi", "4c", 0.3408, 0.25, 0.9659], ["S", "4c", 0.0492, 0.25, 0.6287], ["S", "4c", 0.2171, 0.25, 0.308], ["S", "4c", 0.3752, 0.25, 0.5575]]}}, "values": {"volume_Å3_per_atom": 24.83, "density_g_per_cm3": 6.88, "formation_energy_eV_per_atom": -0.415, "band_gap_eV": 1.41, "least_direct_gap_eV": 1.44, "magnetic_order": "none"}, "measured": ["Measured at an unlisted temperature: a = 11.354 Å, b = 3.991 Å and c = 11.188 Å (Kyono and Kimata, American Mineralogist 89, 932, 2004; COD 9003474). The relaxed volume is 2.0% smaller. In the measured cell, the relaxed fractional coordinates put every atom within 0.05 Å of its measured place."], "notes_on_the_results": {"notes": ["Relaxed Bi₂S₃: space group Pnma, 20 atoms in the primitive cell, 24.83 Å³ per atom, 6.88 g/cm³", "Neighbours: Bi1 has 7 S at 2.68 to 3.38 Å. Bi2 has 7 S at 2.61 to 3.31 Å. S1 has 5 Bi (1 at 2.61, 2 at 2.96 and 2 at 3.02 Å). S2 has 4 Bi (1 at 2.72, 2 at 2.73 and 1 at 3.38 Å). S3 has 5 Bi (2 at 2.68, 1 at 2.96 and 2 at 3.31 Å). The shortest Bi–Bi distance is 3.97 Å.", "The strongest bonds, judged by their lengths, form layers, and the shortest contact between those is Bi–S at 3.31 Å.", "Formation energy: −0.415 eV per atom, from rhombohedral Bi (space group R-3m) and orthorhombic S₈ (space group Fddd).", "Magnetism: no moments survive from a start with parallel spins.", "Band gap (OFR2): 1.41 eV, indirect, from a point near k = (0.33, 0, 0) to a point near k = (0, 0, 0.11). At their nearest, the two edges' k-points lie 0.20 Å⁻¹ apart. The least direct gap is 1.44 eV, at a point near k = (0, 0, 0.18). Spin–orbit coupling, which is left out, may narrow or close this gap. In our tests on 266 insulators with bismuth, pooled over methods from PBE and r²SCAN to hybrids and G₀W₀, it took 0.45 eV off the gap in the median, and up to 1.7. Here k is in the reciprocal axes of the conventional cell."]}, "run_times": {"this_calculation": ["VASP, OFR2 single point (20 atoms, 12 k-points, spin-polarised, light settings): 7.7 min on 4 vCPUs (Intel Xeon).", "The learned potential PET-OMat, finite-difference Hessian to precondition DFT's relaxation, 2 runs (20 atoms): 10 to 11 s each on 4 vCPUs (AMD EPYC).", "VASP, OFR2 relaxation, 2 runs (20 atoms): 11 min (12 k-points, 5 steps) and 12 min (40 k-points, 3 steps) on 16 vCPUs (AMD EPYC).", "VASP, OFR2 single point with band energies (20 atoms, 20 k-points, bands at 151 k-points): 18 min on 16 vCPUs (AMD EPYC).", "Together these used 12 vCPU-hours."]}}